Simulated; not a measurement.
{"formula": "Ba2MgGa3Sn4", "space_group": "P-4m2", "property": "Bader charges", "method": {"name": "r²SCAN, with Bader's analysis of the density", "program": "our DFT code", "known_error": "In our tests on over 100 crystals, our DFT code's and VASP's mean charges of an element differed by 0.01 e in the median, and by about 0.3 e at most, in perchlorates, where our DFT code's match a calculation with all the electrons."}, "notes": ["Sites are numbered by element in the order of the structure's list, and are given only where an element's atoms differ by 0.05 e or more.", "A Bader charge is not an oxidation state: in a salt it's usually smaller, and in an alloy it also counts how the atoms share the space.", "Our own script averages the atoms' charges, and gives any maximum of the density on a bond between two like atoms of a non-metal or metalloid to those atoms.", "Electrons between the atoms, as in an electride, count as an atom's unless the density has a maximum there.", "The values leave out spin–orbit coupling.", "The remaining notes are on the crystal's structure and ground state.", "r²SCAN puts grey tin, the reference for Sn, about 0.1 eV per atom too far below white tin, the metal (against the real difference in Mehl et al., arXiv:2010.07168). So a metal's formation energy can be about 0.1 eV too high for each Sn atom, as our fit to measured intermetallics also finds, with a wide scatter. That changes its energy above the hull only where elemental Sn is a competing phase."], "structure": {"cell": {"a": 5.059, "c": 10.882}, "sites": [["Ba", "2g", 0, 0.5, 0.2506], ["Mg", "1a", 0, 0, 0], ["Ga", "1b", 0.5, 0.5, 0], ["Ga", "2g", 0, 0.5, 0.6196], ["Sn", "1c", 0.5, 0.5, 0.5], ["Sn", "1d", 0, 0, 0.5], ["Sn", "2g", 0, 0.5, 0.8692]], "relaxed_in": "r²SCAN", "starting_structure": "a calculated one from the Alexandria database"}, "values": {"mean_charges_e": {"Ba": 1.27, "Mg": 1.4, "Ga": -0.23, "Sn": -0.82}, "charges_of_unlike_sites_e": {"Sn1": -0.37, "Sn2": -0.38, "Sn3": -1.26}, "mean_basin_volumes_Å3": {"Ba": 29.1, "Mg": 8.8, "Ga": 23.3, "Sn": 35.4}}, "ground_state": {"method": "r²SCAN", "program": "our DFT code", "energy_above_hull_meV_per_atom": 47, "magnetic_order": "none"}, "run_times": {"this_property": ["Our DFT code, r²SCAN single point with Bader charges (10 atoms, 294 k-points): 37 s on 4 vCPUs (AMD EPYC)."]}}